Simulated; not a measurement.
{"defect": "interstitial H", "place": "5.1 Å into the 4H-SiC from interface 2, the C face, (000-1), of 4H-SiC under Al₂O₃", "stack": "Al₂O₃ on 4H-SiC(0001)", "series": ["interstitial H in a stack of Al₂O₃ on 4H-SiC(0001), by its depth at interface 2, the C face, (000-1), of 4H-SiC under Al₂O₃"], "model": "The clean cell has 285 atoms and is 11.1 × 11.1 Å in the plane. It repeats 12 Å of 4H-SiC and 12 Å of amorphous Al₂O₃, with no vacuum. The cell is a periodic stack of 12 Å of 4H-SiC(0001), at its own r²SCAN lattice in the plane, and 12 Å of amorphous Al₂O₃, of about 3.1 g/cm³. The channel's two faces have 13 Si–O, 7 C–Al, 6 C–O, 2 C–H and 2 Si–H bonds. The film has just enough oxygen to close every shell. The learned potentials NEP89 and PET-MAD melted the film and cooled it over about 90 ps, with restraints that kept the faces' chosen bonds, the layers and a small dipole, and kept it from crystallising. It was chosen from several such quenches for a clean gap and a weak field in the channel, in r²SCAN. r²SCAN made and undid 12 defects in it, to let it settle, and relaxed its atoms and its period. A real interface has many local structures, and this is only one model. The disorder of so small a cell leaves a built-in field of about 0.9 V/nm in the film, in HSE06, which shifts its levels with depth.", "method": "Plane-wave PAW DFT in our DFT code, with waves that fade out about a cutoff of 510 eV and end at 561, the one k-point (¼, ¼, ¼) and 0.01 eV of Gaussian smearing. The meta-GGA r²SCAN and the screened hybrid HSE06 each relaxed all the atoms, at a fixed lattice. The learned potential PET-MAD, which knows no charge, relaxed 60 starts near this site and proposed 26 forms. Rough neutral single points, and then the relaxed states' orbitals, suggested which charges could be stable with the Fermi level between about -0.2 and 3.1 eV on HSE06's scale below. No charge past ±4 was tried, nor past ±2 in a cell that differs from the clean one only by an O atom or an added H. r²SCAN relaxed the likeliest forms, and some that were built by rule, with the charge +1, 0 or −1. In each charge that it held, it also relaxed any new form among the lowest two that another learned potential found from those forms and 32 or more distortions. That search had two rounds, whose starts and forms are counted together, repeats included. The second had more and other distortions, and handed up to twice as many forms to r²SCAN. HSE06 relaxed the lowest of them and further starts, with the charge +1, 0 or −1. Each charge's lowest state was then solved again, in every functional, with a free spin and a search for lower electronic states. A charge counts only if it stays at the defect. Its periodic images are removed by this study's own solution of Komsa and Pasquarello's model, with a Gaussian charge and a fitted dipole between layers of calculated permittivity, lined up at the far atoms. As a check, HSE06 relaxed each state again in a cell of twice the area, without that search. A layer's band edges are calculated apart, in the same functional on a k-mesh, and lined up by the potential at its inner atoms. They are the bulk material's, and lack a thin layer's confinement, though a monolayer's are those of the lone sheet. A crystal's have r²SCAN's shift from spin–orbit coupling, which nothing else has, and a glass's lie in the tails of its bands. No energy has vibrations or temperature.", "known_errors": "Against 10 measured levels of dangling bonds at Si and SiC under SiO₂, HSE06 was 0.58 eV off on average (28% of the gap). That failed our check, as it did no better between like cases than predicting no change. On Si its +1/0 levels were on average 0.31 eV too low (28%), and its 0/−1 levels 0.13 eV too high (12%). On SiC those of a C adatom over a second-layer C, which may not be the measured centre, were 2.01 eV too high (62%). On the hollow site, which was tried afterwards, its +1/0 level was 0.43 eV too low (13%), and its 0/−1 level 0.92 eV too high (28%). Against 46 measured levels of main-group defects in bulk crystals, placed in the middle of such stacks' channels, HSE06 gave a value for 43, and was 0.13 eV off on average (7% of the gap). That missed our marks, but beat predicting no change between like cases. Against 24 measured levels of transition metals placed likewise, HSE06 was 0.18 eV off on average (13% of the gap). That passed our check. Against 9 measured levels in insulators, which are less surely assigned, HSE06 gave a value for 7, and was 0.54 eV off on average (8% of the insulator's calculated gap), mostly too low. That missed our marks, but beat predicting no change between like cases. Against 36 measured valence offsets at insulators, HSE06 was 0.73 eV off on average (36% of their size), mostly too low. That missed our marks, but beat predicting no change between like cases. HSE06's isotropic hyperfine couplings were a median of 22% from 9 measured ones. That missed our marks, but beat predicting no change between like cases. This stack's HSE06 barrier for holes from 4H-SiC into amorphous Al₂O₃, at its (0001) face, is 0.25 eV (14%) under one laboratory's measurement. This stack's HSE06 barrier for electrons from 4H-SiC into amorphous Al₂O₃, at its (0001) face, is 0.89 eV (57%) under one laboratory's measurement. A 4×4 k-mesh moved r²SCAN's formation energies of seven defects by up to 0.03 eV (about 1%) in a stack on Si that is 12 Å wide, and a Si vacancy's by 0.18 eV (about 5%) in one of 11 Å. The search for forms had one round unless the method says two, and it can miss a lower one, above all in a glass. After one round, a harder search put some charge over 0.1 eV lower in r²SCAN in 18 of 70 random defects, by 0.55 eV on average (19% of those formation energies) and up to 1.3. After two, a third round did so in 8 of 50 others, by 0.47 eV on average (23% of those formation energies) and up to 1.0. A state with fewer than two unpaired electrons had our DFT code's light search for lower electronic states, and its standard one lowered none of 180 such states. In 139 defects, VASP's r²SCAN levels on the same structures differed by 0.02 eV on average (0.8% of the first layer's HSE06 gap).", "notes": ["In charge +1 the atoms ended in different forms in HSE06 and r²SCAN, so part of their difference is one of structure.", "In HSE06 the conduction band of amorphous Al₂O₃ reaches into the gap of 4H-SiC, to 2.89 eV, so a level or a Fermi level over that lies in that band."], "conventions": "Edges, levels and orbitals count from each functional's own valence edge of 4H-SiC, where that layer comes nearest to the defect. A formation energy has the Fermi level there, and exchanges atoms with H₂ molecules. Atoms keep their numbers in the clean stack. The near atoms' places count from the defect's centre, with z across the layers. Each is at its periodic image nearest that, so a bond may cross the cell's edge. An IAO charge is an atom's charge in our DFT code's intrinsic atomic orbitals. A distortion includes any shift of whole layers against each other, which so small a cell can exaggerate.", "band_edges_eV": {"HSE06": {"4H-SiC": {"valence": 0.0, "conduction": 3.13}, "amorphous Al₂O₃": {"valence": -2.55, "conduction": 2.89}}, "HISS": {"4H-SiC": {"valence": 0.0, "conduction": 3.67}, "amorphous Al₂O₃": {"valence": -2.88, "conduction": 3.63}}, "TASK": {"4H-SiC": {"valence": 0.0, "conduction": 2.96}, "amorphous Al₂O₃": {"valence": -2.37, "conduction": 3.75}}, "r²SCAN": {"4H-SiC": {"valence": 0.0, "conduction": 2.6}, "amorphous Al₂O₃": {"valence": -2.12, "conduction": 2.25}}, "G₀W₀ from HSE06, in the bulk crystal, on HSE06's scale, with no like correction to the defect's levels": {"known_error": "G₀W₀'s edges aren't shown to be better than the hybrids'. It has no vertex terms or vibrations, its gap of Si is 1.41 eV, or 26% over the 1.12 measured at room temperature, and a start from r²SCAN made seven crystals' gaps 6 to 15% narrower.", "4H-SiC": {"valence": -0.68, "conduction": 3.01}}}, "lowest held charges as the Fermi level rises through the gap of 4H-SiC": {"HSE06": ["+1", "−1"], "HISS": ["+1", "−1"], "TASK": ["+1", "−1"], "r²SCAN": ["+1", "−1"]}, "charge_transition_levels": [{"charges": "+1/0", "eV": {"HSE06": 2.3, "HISS": 2.63, "TASK": 2.08, "r²SCAN": 1.76}, "against 4H-SiC": {"in the gap": ["HSE06", "HISS", "TASK", "r²SCAN"]}, "in_HSE06": {"both_charges_can_be_the_lowest": false, "mass_weighted_distortion_angstrom_root_u": 4.0, "note": "The two charges differ in their bonds, so the distortion and any relaxation energy include that rebonding, which may have a barrier.", "from the edges of 4H-SiC, eV": {"over_valence": 2.3, "under_conduction": 0.83}, "from the edges of amorphous Al₂O₃, eV": {"over_valence": 4.86, "under_conduction": 0.58}, "at the fixed atoms of charge 0": {"vertical_level_eV": 1.66, "relaxation_energy_eV": 0.64}, "eV in a cell of twice the area": 2.29}}, {"charges": "+1/−1", "eV": {"HSE06": 1.77, "HISS": 2.12, "TASK": 1.43, "r²SCAN": 1.35}, "against 4H-SiC": {"in the gap": ["HSE06", "HISS", "TASK", "r²SCAN"]}, "in_HSE06": {"both_charges_can_be_the_lowest": true, "mass_weighted_distortion_angstrom_root_u": 2.5, "note": "The two charges differ in their bonds, so the distortion and any relaxation energy include that rebonding, which may have a barrier.", "from the edges of 4H-SiC, eV": {"over_valence": 1.77, "under_conduction": 1.36}, "from the edges of amorphous Al₂O₃, eV": {"over_valence": 4.33, "under_conduction": 1.11}, "eV in a cell of twice the area": 1.76}}, {"charges": "0/−1", "eV": {"HSE06": 1.24, "HISS": 1.61, "TASK": 0.79, "r²SCAN": 0.94}, "against 4H-SiC": {"in the gap": ["HSE06", "HISS", "TASK", "r²SCAN"]}, "in_HSE06": {"both_charges_can_be_the_lowest": false, "mass_weighted_distortion_angstrom_root_u": 4.8, "note": "The two charges differ in their bonds, so the distortion and any relaxation energy include that rebonding, which may have a barrier.", "from the edges of 4H-SiC, eV": {"over_valence": 1.24, "under_conduction": 1.89}, "from the edges of amorphous Al₂O₃, eV": {"over_valence": 3.8, "under_conduction": 1.64}, "at the fixed atoms of charge −1": {"vertical_level_eV": 0.54, "relaxation_energy_eV": 0.7}, "eV in a cell of twice the area": 1.23}}], "U = E(q+1) + E(q−1) − 2E(q), in eV, by q": {"0": {"HSE06": -1.06, "HISS": -1.02, "TASK": -1.29, "r²SCAN": -0.82}}, "charge_states": [{"charge": "+1", "formation_energy_eV": {"HSE06": 0.59, "HISS": 0.34, "r²SCAN": 1.02}, "in_HSE06": {"net_spin_moment_mu_B": 0, "atoms": [{"atom": "H286", "bonds_angstrom": {"C69": 1.11, "Si84": 1.82}, "bond_angles_degrees": [85.4], "iao_charge": 0.26}], "new_bonds_angstrom": {"C69–H286": 1.11, "Si84–H286": 1.82}, "largest_move_of_a_host_atom_angstrom": {"within 5 Å": 0.16, "beyond": 0.03}, "included_correction_for_periodic_images_eV": 0.1, "near_atoms_angstrom": {"C69": [0.0, -0.04, 0.76], "Si54": [0.08, 0.0, -1.21], "H286": [-1.08, -0.17, 0.56], "Si87": [1.75, 0.51, 1.47], "Si83": [-0.37, -1.81, 1.49], "Si84": [-1.29, 1.36, 1.53], "C39": [-1.24, 1.26, -1.69], "C38": [-0.4, -1.73, -1.77], "C42": [1.79, 0.49, -1.77], "C65": [-2.09, -2.2, 0.84], "C66": [-2.94, 0.75, 0.84], "C73": [2.99, -0.73, 0.83], "C74": [2.16, 2.21, 0.8], "C70": [-0.81, 2.99, 0.83], "Si50": [-2.09, -2.19, -1.06], "C68": [0.9, -2.97, 0.81], "Si51": [-2.95, 0.75, -1.07]}}, "change of HSE06's formation energy in a cell of twice the area, eV": 0.0, "higher_forms_without_the_electronic_search": {"r²SCAN": [{"eV_higher": 0.07, "net_spin_moment_mu_B": 0, "new_bonds_angstrom": {"C65–H286": 1.11, "Si83–H286": 1.83}}]}}, {"charge": "0", "formation_energy_eV": {"HSE06": 2.89, "HISS": 2.97, "r²SCAN": 2.78}, "in_HSE06": {"net_spin_moment_mu_B": 1, "atoms": [{"atom": "H286", "bonds_angstrom": {"C69": 1.085, "Si54": 1.811}, "bond_angles_degrees": [176.5], "iao_charge": 0.12}, {"atom": "Si54", "bonds_angstrom": {"H286": 1.811, "C38": 1.842, "C42": 1.847, "C39": 1.856}, "bond_angles_degrees": [86.6, 89.9, 91.5, 119.0, 120.0, 120.9], "iao_charge": 0.82, "iao_charge_in_the_clean_stack": 1.04}, {"atom": "C69", "bonds_angstrom": {"H286": 1.085, "Si83": 1.86, "Si87": 1.86, "Si84": 1.86}, "bond_angles_degrees": [102.7, 103.5, 105.2, 114.4, 114.5, 114.6], "iao_charge": -0.95, "iao_charge_in_the_clean_stack": -1.06}], "new_bonds_angstrom": {"Si54–H286": 1.81, "C69–H286": 1.08}, "broken_bonds_angstrom": {"Si54–C69": 2.89}, "largest_move_of_a_host_atom_angstrom": {"within 5 Å": 0.71, "beyond": 0.11}, "hirshfeld_spins": {"Si54": 0.29, "Si24": 0.07, "Si27": 0.06, "Si23": 0.05}, "hyperfine_couplings_MHz": [{"atom": "Si54", "isotope": "Si-29", "isotropic": -167.3, "principal_values": [-282.4, -109.8, -109.8]}, {"atom": "Si24", "isotope": "Si-29", "isotropic": -41.2, "principal_values": [-42.5, -40.7, -40.4]}, {"atom": "Si23", "isotope": "Si-29", "isotropic": -32.7, "principal_values": [-33.8, -32.3, -32.0]}, {"atom": "C38", "isotope": "C-13", "isotropic": 16.6, "principal_values": [13.7, 14.2, 22.0]}], "localised_orbitals": [{"eV": 1.81, "spin": "up", "filling": 1.0, "share_on_the_near_atoms": 0.49, "largest_shares": {"Si54": 0.27, "Si24": 0.05, "Si27": 0.05, "C42": 0.04}}], "included_correction_for_periodic_images_eV": 0.0, "near_atoms_angstrom": {"H286": [0.0, 0.0, 0.0], "C69": [0.03, 0.0, 1.08], "Si54": [0.06, -0.01, -1.81], "Si84": [-1.27, 1.25, 1.53], "Si83": [-0.4, -1.75, 1.53], "Si87": [1.77, 0.5, 1.52], "C39": [-1.28, 1.28, -1.75], "C38": [-0.42, -1.79, -1.81], "C42": [1.83, 0.5, -1.81], "C66": [-2.94, 0.74, 0.84], "C65": [-2.09, -2.21, 0.85], "C70": [-0.81, 2.95, 0.84], "C68": [0.88, -2.95, 0.83], "C74": [2.17, 2.2, 0.82], "Si50": [-2.09, -2.2, -1.05], "C73": [3.01, -0.74, 0.84], "Si51": [-2.95, 0.74, -1.06]}}, "change of HSE06's formation energy in a cell of twice the area, eV": -0.02, "higher_forms_without_the_electronic_search": {"HSE06": [{"eV_higher": 0.06, "net_spin_moment_mu_B": 1}], "r²SCAN": [{"eV_higher": 0.14, "net_spin_moment_mu_B": 1}, {"eV_higher": 0.29, "net_spin_moment_mu_B": 1, "new_bonds_angstrom": {"C69–H286": 1.09, "Si84–H286": 1.76}, "broken_bonds_angstrom": {"C69–Si84": 2.84}}]}}, {"charge": "−1", "formation_energy_eV": {"HSE06": 4.13, "HISS": 4.59, "r²SCAN": 3.72}, "in_HSE06": {"net_spin_moment_mu_B": 0, "atoms": [{"atom": "H286", "bonds_angstrom": {"Si50": 1.722, "Si54": 1.78, "Si51": 1.783}, "bond_angles_degrees": [109.5, 109.7, 109.7], "iao_charge": -0.29}], "new_bonds_angstrom": {"Si50–H286": 1.72, "Si51–H286": 1.78, "Si54–H286": 1.78}, "largest_move_of_a_host_atom_angstrom": {"within 5 Å": 0.12, "beyond": 0.03}, "localised_orbitals": [{"eV": 0.75, "spin": "both", "filling": 1.0, "share_on_the_near_atoms": 0.68, "largest_shares": {"H286": 0.28, "C38": 0.06, "C34": 0.06, "C39": 0.05}}], "included_correction_for_periodic_images_eV": 0.11, "near_atoms_angstrom": {"C69": [0.06, 0.01, 0.83], "Si54": [-0.06, -0.03, -1.08], "H286": [-1.66, -0.49, -0.47], "Si84": [-1.24, 1.23, 1.46], "Si83": [-0.39, -1.71, 1.46], "Si87": [1.75, 0.5, 1.46], "C39": [-1.24, 1.31, -1.73], "C42": [1.74, 0.48, -1.74], "C38": [-0.36, -1.76, -1.81], "Si50": [-2.07, -2.07, -1.03], "Si51": [-2.88, 0.67, -1.04], "C66": [-2.96, 0.75, 0.86], "C65": [-2.1, -2.22, 0.87], "C70": [-0.81, 2.96, 0.83], "C68": [0.88, -2.95, 0.82], "C74": [2.17, 2.22, 0.82], "C73": [3.02, -0.74, 0.84]}}, "change of HSE06's formation energy in a cell of twice the area, eV": -0.03, "higher_forms_without_the_electronic_search": {"r²SCAN": [{"eV_higher": 1.38, "net_spin_moment_mu_B": 0, "new_bonds_angstrom": {"C69–H286": 1.09}, "broken_bonds_angstrom": {"Si54–C69": 2.99}}, {"eV_higher": 1.82, "net_spin_moment_mu_B": 0, "new_bonds_angstrom": {"C69–H286": 1.09}, "broken_bonds_angstrom": {"C69–Si84": 2.94}}]}}], "agreement_of_the_functionals": {"formation_energies_of_one_sign": "3 of 3"}, "run_times": ["r²SCAN relaxation in our DFT code, 19 runs (285 to 286 atoms): 49 to 378 s each on 16 vCPUs (AMD EPYC, AMD EPYC 9755, Intel Xeon, Intel Xeon 6975P-C).", "search of the defect's forms with the learned potential PET-MAD, 2 runs (286 atoms): 498 to 593 s each on 16 vCPUs (AMD EPYC).", "r²SCAN single point with a search for lower states in our DFT code, 4 runs (285 to 286 atoms): 80 to 181 s each on 16 vCPUs (AMD EPYC).", "r²SCAN rough single points on the proposed forms in our DFT code, 7 runs (286 atoms): 30 to 201 s each on 16 vCPUs (AMD EPYC, AMD EPYC 9755, Intel Xeon).", "relaxations with a learned potential, and not DFT, 6 runs (286 atoms): 8 to 12 s each on one shared H100.", "HSE06 relaxation in our DFT code, 8 runs (285 to 286 atoms): 192 to 1,385 s each on 16 vCPUs (AMD EPYC, Intel Xeon).", "HSE06 single point with a search for lower states in our DFT code (285 atoms): 33 s on one H200.", "HSE06 single point with a search for lower states in our DFT code, 5 runs (286 atoms): 482 to 1,683 s each on 32 vCPUs (AMD EPYC, Intel Xeon).", "HISS single point with a search for lower states in our DFT code, 3 runs (286 atoms): 444 to 1,386 s each on 32 vCPUs (AMD EPYC, Intel Xeon).", "HISS single point with a search for lower states in our DFT code (285 atoms): 75 s on one H200.", "TASK single point with a search for lower states in our DFT code, 4 runs (285 to 286 atoms): 85 to 202 s each on 16 vCPUs (AMD EPYC).", "HSE06 relaxation in our DFT code, 2 runs (570 to 571 atoms): 29 to 55 s each on one H100.", "HSE06 relaxation in our DFT code, 2 runs (571 atoms): 571 to 681 s each on 32 vCPUs (AMD EPYC, Intel Xeon)."]}